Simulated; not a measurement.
{"formula": "Li2B10H10", "space_group": "P6_422", "property": "Seebeck coefficient against doping and temperature", "of": {"carriers": "holes"}, "method": {"name": "Boltzmann equation at a constant relaxation time, on HSE06's bands with spin–orbit coupling, as our own script fitted them to its levels and r²SCAN's", "program": "The DFT code and BoltzTraP2 26.3.1", "known_error": "In our only tests with gaps over 1 eV in r²SCAN, on three oxides and TiCoSb, whose gaps reach 2.2 eV, it fell short of all 14 measured coefficients, typically by a third. Our checks add no k-points between the lines that a note describes, so a value can occasionally be off by several times what they show, above all where many bands cross near an edge, as in a supercell."}, "notes": ["Each mass is that of one parabolic band with as many holes and the same conductivity or Seebeck coefficient.", "The values without an axis are for grains of all orientations side by side.", "While one sign of carrier conducts, the coefficient depends on how the relaxation time changes with energy, and not on its length. The second set of values has scattering in proportion to the density of states, which in doped crystals missed measurements by more, nearly always falling short, and sometimes had the wrong sign.", "Doping only moves the Fermi level in the static crystal's bands, which is crude at 10²¹ per cm³. Phonon drag and polarons are left out, and whether the crystal can be so doped or so heated isn't calculated.", "The remaining notes are on the crystal's structure and ground state.", "The gap in r²SCAN is typically 20 to 30% too narrow, by our tests."], "caution": "Some of these results are doubtful; see the notes after them.", "structure": {"cell": {"a": 7.033, "c": 14.694}, "sites": [["Li", "6f", 0.5, 0, 0.2446], ["B", "6i", 0.3486, 0.6972, 0], ["B", "12k", 0.1215, 0.4902, 0.2517], ["B", "12k", 0.1245, 0.3925, 0.3668], ["H", "6i", 0.2504, 0.5008, 0], ["H", "12k", 0.0886, 0.2711, 0.6033], ["H", "12k", 0.1931, 0.4626, 0.1823]], "relaxed_in": "r²SCAN", "starting_structure": "a measured one, of the deuterated compound, from the Crystallography Open Database"}, "values": {"net_doping_per_cm3": [1e+18, 1e+19, 1e+20, 1e+21], "seebeck_coefficient_microvolt_per_K": {"300 K": [799, 600, 402, 210], "600 K": [885, 686, 488, 292], "900 K": [900, 702, 503, 304]}, "seebeck_coefficient_with_scattering_by_density_of_states_microvolt_per_K": {"300 K": [840, 642, 446, 266], "600 K": [931, 732, 534, 335], "900 K": [921, 722, 524, 321]}, "seebeck_coefficient_by_axis_microvolt_per_K": {"a": {"300 K": [857, 658, 461, 276], "600 K": [940, 742, 543, 344], "900 K": [930, 731, 532, 330]}, "c": {"300 K": [null, null, null, null], "600 K": [null, null, null, null], "900 K": [null, null, null, null]}}, "conductivity_over_relaxation_time_1e18_per_ohm_m_s": {"300 K": [null, null, null, null], "600 K": [0.00058, 0.0058, 0.058, 0.58], "900 K": [0.0006, 0.006, 0.06, 0.6]}, "conductivity_over_relaxation_time_by_axis_1e18_per_ohm_m_s": {"a": {"300 K": [0.00037, 0.0037, 0.037, 0.36], "600 K": [0.00055, 0.0055, 0.056, 0.58], "900 K": [0.00069, 0.0069, 0.07, 0.72]}, "c": {"300 K": [null, null, null, null], "600 K": [null, null, null, null], "900 K": [null, null, null, null]}}, "fermi_level_below_the_valence_band_top_eV": {"300 K": [-0.2, -0.14, -0.08, -0.01], "600 K": [-0.43, -0.31, -0.19, -0.07], "900 K": [-0.67, -0.49, -0.31, -0.13]}, "conductivity_mass_in_electron_masses": {"300 K": [null, null, null, null], "600 K": [48, 48, 48, 49], "900 K": [47, 47, 47, 47]}, "seebeck_mass_in_electron_masses": {"300 K": [11, 11, 11, 10], "600 K": [10, 10, 10, 10], "900 K": [7.8, 7.8, 7.8, 7.5]}, "highest_power_factor_over_relaxation_time_1e10_W_per_m_K2_s": {"300 K": null, "600 K": 4.9, "900 K": 5.6}, "doping_at_that_power_factor_per_cm3": {"300 K": null, "600 K": 1e+21, "900 K": 1e+21}, "seebeck_coefficient_at_that_power_factor_microvolt_per_K": {"300 K": null, "600 K": 292, "900 K": 304}, "gap_of_these_bands_eV": 6.01}, "ground_state": {"method": "r²SCAN", "program": "dft", "energy_above_hull_meV_per_atom": 63, "magnetic_order": "none"}, "notes_on_the_results": {"notes": ["The holes are so heavy that they may hop rather than move in bands, which the calculation assumes.", "The bands are r²SCAN's, corrected by a fit to HSE06's own levels at 20 k-points. Near the edges the fit misses a point that is left out of it by about 3 meV, on average.", "The bands have a gap of 6.01 eV.", "The sums count the calculated bands' states within 1.2 eV of the band edges, with BoltzTraP2's limit on the Fermi function's argument (fd._FD_XMAX) set to 60. For the second set, our script finds the mean squared velocity at each energy in bins of 0.005 meV, on up to eight randomly shifted k-meshes.", "BoltzTraP2 interpolated the bands from 56 k-points that symmetry leaves distinct, and misses further points near the edges by about 1 meV. The crystal's lattice planes lie up to 14.7 Å apart, so each k-point near a band edge was put on a line of 12 across the zone, at right angles to those planes. As a check, the sums were repeated with lines of half as many, and with a Fourier series that is smoother from one line to the next, each time with other random shifts. That changes the given tables of Seebeck coefficients and conductivities by 5% or less, with a coefficient's size taken as at least 86 μV/K and at most 500. Any that it changes by over 5%, or doesn't give, is null, as is an axis's coefficient wherever its conductivity is. So is any mass or power factor that rests on one, or itself changes by over 10%, or whose best doping isn't settled.", "The highest power factor is sought among the dopings of 10¹⁷ to 10²¹ per cm³ that give the coefficient the carriers' own sign, and leave the Fermi level within 0.5 eV of the gap. At 600 and 900 K it is still rising at one of those limits."]}, "run_times": {"this_property": ["r²SCAN+SOC single point with band energies, 3 runs (66 atoms, 32 k-points): from 29 s (bands at 6 k-points) to 82 s (bands at 41 k-points) on 16 vCPUs (AMD EPYC), summing to 2.6 min.", "Gaussian-process model of a hybrid's correction to the bands, 2 runs: 1 s each on 4 vCPUs.", "HSE06+SOC single point with band energies, 2 runs (66 atoms, 18 k-points, bands at 7 k-points, light settings): 8.9 to 9.9 min each on 16 vCPUs (AMD EPYC).", "r²SCAN+SOC single point with band energies (66 atoms, 32 k-points, bands at 45 k-points): 78 s on 16 vCPUs (Intel Xeon).", "BoltzTraP2, band interpolation and Boltzmann transport, 3 runs (66 atoms, 23 bands): from 18 s (56 irreducible k-points) to 21 s (32 irreducible k-points) on 4 vCPUs (AMD EPYC), summing to 60 s.", "Together these used 6.1 vCPU-hours."]}}